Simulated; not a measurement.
{"formula": "GaSi2HS", "space_group": "R3m", "property": "band gap", "method": {"name": "HSE06, without phonons or spin–orbit coupling, but for the values that name the coupling", "program": "dft", "known_error": "In our tests on 150 semiconductors to which it gave 1 to 4 eV, HSE06 missed the measured gap by 0.3 eV on average, and was up to about 1 eV too narrow in ionic ones."}, "notes": ["Coordinates of k are in the reciprocal axes of the conventional cell."], "values": {"band_gap_eV": 1.85, "gap_type": "direct", "valence_top_at": "zone-boundary point k = (0, 0, 1.5)", "conduction_bottom_at": "zone-boundary point k = (0, 0, 1.5)", "least_direct_gap_eV": 1.85, "band_gap_with_spin_orbit_eV": 1.83}, "structure": {"cell": {"a": 3.746, "c": 23.889}, "sites": [["Ga", "3a", 0, 0, 0], ["Si", "3a", 0, 0, 0.0998], ["Si", "3a", 0, 0, 0.7998], ["H", "3a", 0, 0, 0.8623], ["S", "3a", 0, 0, 0.2916]], "relaxed_in": "r²SCAN+rVV10", "starting_structure": "a calculated one from the Alexandria database"}, "ground_state": {"method": "r²SCAN+rVV10", "program": "dft", "energy_above_hull_meV_per_atom": 49, "band_gap_eV": 1.37, "magnetic_order": "none"}, "notes_on_the_results": {"notes": ["The gap with spin–orbit coupling is HSE06's, less the 0.02 eV that the coupling takes from the gap in r²SCAN on this structure."]}, "run_times": {"this_property": ["HSE06 single point with band energies (5 atoms, 196 k-points, bands at 2 k-points): 15 s on 16 vCPUs (Intel Xeon).", "r²SCAN single point, 2 runs (5 atoms): 6 s (100 k-points) and 8 s (400 k-points) on 4 vCPUs (Intel Xeon).", "r²SCAN single point with band energies, 2 runs (5 atoms, 100 k-points): 5 s (bands at 8 k-points) and 10 s (bands at 80 k-points) on 4 vCPUs (Intel Xeon).", "r²SCAN+SOC single point with band energies (5 atoms, 100 k-points, with a search for the band edges over many further k-points): 8 s on 16 vCPUs (Intel Xeon).", "Together these used 8.1 vCPU-minutes.", "Of these, the runs added for a study of the band edges with spin–orbit coupling (methods run: r²SCAN, r²SCAN+SOC) used 4.1 vCPU-minutes.", "A calculation may also rest on runs that weren't added for it."]}}